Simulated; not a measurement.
{"formula": "Na2InVF8", "space_group": "Cmmm", "property": "band gap", "method": {"name": "HSE06, without phonons or spin–orbit coupling", "program": "dft", "known_error": "In our tests on 44 magnetic insulators of 3d metals, HSE06 missed the measured gap, mostly an edge of absorption, by 0.7 eV on average, and was usually too wide."}, "notes": ["The least direct gap is taken within one spin.", "Excitations within a partly filled d shell can absorb light far below this gap.", "HSE06 with spin–orbit coupling isn't set up here for magnets.", "Spin–orbit coupling, which is left out, may change this gap.", "Coordinates of k are in the reciprocal axes of the conventional cell.", "The remaining notes are on the crystal's structure and ground state.", "r²SCAN+U can choose the wrong magnetic order, or give one to a crystal that really has none."], "caution": "The crystal's structure or ground state is in some doubt; see the notes after the results.", "values": {"band_gap_eV": 3.66, "gap_type": "indirect", "valence_top_at": "Γ", "conduction_bottom_at": "zone-boundary point k = (0.5, 0.5, 0)", "least_direct_gap_eV": 3.71, "least_direct_gap_at": "zone-boundary point k = (0.5, 0.5, 0)", "band_gap_with_spin_orbit_eV": null, "sizes_of_the_largest_moments_within_atomic_spheres_μB": {"V": 1.51}}, "structure": {"cell": {"a": 6.945, "b": 7.16, "c": 6.524}, "sites": [["Na", "4k", 0, 0, 0.2575], ["In", "2b", 0.5, 0, 0], ["V", "2c", 0.5, 0, 0.5], ["F", "4g", 0.2104, 0, 0], ["F", "4h", 0.2292, 0, 0.5], ["F", "8n", 0, 0.3214, 0.2642]], "relaxed_in": "r²SCAN+U (U = 1 eV on V)", "starting_structure": "a calculated one from the Alexandria database"}, "ground_state": {"method": "r²SCAN+U", "program": "dft", "energy_above_hull_meV_per_atom": 20, "band_gap_eV": 1.8, "magnetic_order": "ferromagnetic", "kind_of_order_is_decided_in_this_method": false}, "notes_on_the_results": {"notes": ["Both edges belong to the majority spin.", "The remaining notes are on the crystal's structure and ground state.", "The magnetic order is undecided, since the lowest states are too close to rank with confidence."]}, "run_times": {"this_property": ["HSE06 single point with band energies (12 atoms, 54 k-points, bands at 4 k-points, spin-polarised): 31 s on 16 vCPUs (Intel Xeon)."]}}